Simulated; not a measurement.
{"formula": "FeNi12In3", "space_group": "P4/mmm", "property": "Bader charges", "method": {"name": "r²SCAN, with Bader's analysis of the density", "program": "our DFT code", "known_error": "In our tests on over 100 crystals, our DFT code's and VASP's mean charges of an element differed by 0.01 e in the median, and by about 0.3 e at most, in perchlorates, where our DFT code's match a calculation with all the electrons."}, "notes": ["Sites are numbered by element in the order of the structure's list, and are given only where an element's atoms differ by 0.05 e or more.", "A Bader charge is not an oxidation state: in a salt it's usually smaller, and in an alloy it also counts how the atoms share the space.", "Our own script averages the atoms' charges, and gives any maximum of the density on a bond between two like atoms of a non-metal or metalloid to those atoms.", "Electrons between the atoms, as in an electride, count as an atom's unless the density has a maximum there.", "The remaining notes are on the crystal's structure and ground state.", "r²SCAN puts the magnetic metals Cr, Fe and Co too low in energy beside many of their compounds, so one that has been made can seem unstable, most of all where that element is among its competing phases.", "r²SCAN can give a metal moments that are too large, or that the real one lacks, and can choose the wrong order."], "values": {"mean_charges_e": {"Fe": 0.52, "Ni": -0.18, "In": 0.54}, "charges_of_unlike_sites_e": {"Ni1": -0.13, "Ni2": -0.19, "Ni3": -0.2, "Ni4": -0.18, "Ni5": -0.17}, "mean_basin_volumes_Å3": {"Ni": 11.9, "Fe": 10.2, "In": 14.0}}, "structure": {"cell": {"a": 3.661, "c": 14.57}, "sites": [["Ni", "1a", 0, 0, 0], ["Ni", "1b", 0, 0, 0.5], ["Ni", "2g", 0, 0, 0.2439], ["Ni", "4i", 0, 0.5, 0.1124], ["Ni", "4i", 0, 0.5, 0.3714], ["Fe", "1c", 0.5, 0.5, 0], ["In", "1d", 0.5, 0.5, 0.5], ["In", "2h", 0.5, 0.5, 0.2428]], "relaxed_in": "r²SCAN", "starting_structure": "a guess, made by putting other elements into a known structure and scaling its cell"}, "ground_state": {"method": "r²SCAN", "program": "our DFT code", "energy_above_hull_meV_per_atom": 56, "magnetic_order": "ferromagnetic"}, "run_times": {"this_property": ["Our DFT code, r²SCAN single point with Bader charges (16 atoms, 1,176 k-points, spin-polarised): 2.1 min on 16 vCPUs (Intel Xeon)."]}}